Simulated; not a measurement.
{"formula": "MgMoO4", "space_group": "C2/m", "property": "point defect", "of": {"defect": "Fe on Mg's site", "site": ["Mg", "4i", 0.201, 0, 0.3579]}, "method": {"name": "DD-RSH-CAM supercell at one k-point, with the atoms held where r²SCAN left them after a search in PBEsol, and corrected for its size", "program": "VASP 6.6.1, with our DFT code for the band gap and the permittivities, and pydefect 0.10.1 for the correction", "known_error": "Only four levels of V to Ni in semiconductors were checked, which were 0.5 eV from measured ones on average and up to 1.2."}, "notes": ["VASP then ran DD-RSH-CAM on six of the defect's structures and on the perfect cell, with the atoms held. Those are the states that were stable in r²SCAN or might become so, and the hybrid hasn't tested any other charge. The valence-band top is the perfect cell's highest level, moved by r²SCAN's step from its k-point to the true top, and the gap of 7.2 eV is DD-RSH-CAM's by our DFT code. DD-RSH-CAM's share of exact exchange falls from 100% at short range to 32% at long range, which is the inverse of the crystal's electronic permittivity, and is half way between at 0.3 Å. Where a band edge is made of d levels whose shell isn't full, DD-RSH-CAM's gap can be far too wide: by 1 to 3 eV in the monoxides from MnO to NiO (Liu et al., 2020, J. Phys.: Condens. Matter 32, 015502). In our tests it is 0.7 eV too wide in TiO₂, whose shell is empty, and in LiCoO₂, whose cobalt has no moment, it is 6.5 eV where HSE06 gives 4.2.", "An electron that might trap itself beside it wasn't sought. Only the nearest neighbours are listed, so longer bonds may be left out.", "The remaining notes are on the crystal's structure and ground state.", "In a wide-gap oxide of Ti, V, Nb, Ta, Mo or W, the gap in r²SCAN is typically 0 to 15% below the measured edge of absorption, by our tests."], "caution": "Some of these results are doubtful; see the notes after them.", "structure": {"cell": {"a": 10.289, "b": 9.276, "c": 7.042, "beta": 107.12}, "sites": [["Mg", "4g", 0, 0.1793, 0], ["Mg", "4i", 0.201, 0, 0.3579], ["Mo", "4h", 0, 0.2496, 0.5], ["Mo", "4i", 0.2697, 0, 0.905], ["O", "4i", 0.1407, 0, 0.0392], ["O", "4i", 0.1995, 0, 0.6453], ["O", "8j", 0.0417, 0.1527, 0.3037], ["O", "8j", 0.1343, 0.3441, 0.0282], ["O", "8j", 0.1419, 0.3555, 0.6084]], "relaxed_in": "r²SCAN", "starting_structure": "a measured one from the Crystallography Open Database"}, "values": {"host_band_gap_eV": 7.19, "stable_charges": [1, 0, -1], "transition_levels": [{"charges": "+1/0", "above_valence_band_eV": 4.48, "below_conduction_band_eV": 2.71}, {"charges": "0/-1", "above_valence_band_eV": 6.54, "below_conduction_band_eV": 0.65}]}, "ground_state": {"method": "r²SCAN", "program": "our DFT code", "energy_above_hull_meV_per_atom": 0, "magnetic_order": "none"}, "notes_on_the_results": {"notes": ["Charges from +4 to −2 were calculated, in a supercell of 96 atoms whose images lie 10.6 Å apart. There, at one mean-value k-point, away from Γ, VASP relaxed 35 defect structures with PBEsol, and then, with r²SCAN, the best at each charge that the defect held. A relaxation stops, often at its first step in the second functional, once it is predicted to gain under 4 meV more in the first or 8 meV in the second, and that gain is counted. One that runs out of steps may have up to 50 meV left. The size correction (after Kumagai and Oba) uses a static permittivity of 6.8 to 7.3 by axis. Of two sites it is on the one that is lowest at a charge of 0, by 0.01 eV in PBEsol. Its other charges were started only there, and on another site its levels may differ.", "As the Fermi level rises through the gap, the defect's charge goes from +1 to 0, then −1. (+1/0) lies 4.48 eV above the valence-band top and 2.71 eV below the conduction-band bottom. (0/−1) lies 6.54 eV above the valence-band top and 0.65 eV below the conduction-band bottom.", "Counting from the valence-band top, the study from r²SCAN's energies, in HSE06's gap of 5.2 eV, has (+2/+1) at 0.35 eV; (+1/0) at 2.93 eV; (0/−1) at 4.79 eV. That puts (+2/+1) 4.85 eV, (+1/0) 2.27 eV and (0/−1) 0.40 eV below HSE06's conduction-band bottom.", "At a charge of 0, with four unpaired electrons and 96% of the atoms' spin on one Fe, it has 6 O at 2.03 to 2.18 Å, where Mg had 6 O at 2.03 to 2.14 Å. At a charge of −1, with three unpaired electrons and 79% of the atoms' spin on one Fe, it has 6 O at 2.01 to 2.21 Å, where Mg had 6 O at 2.03 to 2.14 Å. At a charge of +1, with five unpaired electrons and 91% of the atoms' spin on one Fe, it has 6 O at 1.96 to 2.11 Å, where Mg had 6 O at 2.03 to 2.14 Å.", "In DD-RSH-CAM some of the charge is in a band at a charge of +4, so that state is left out.", "At a charge of −1, DD-RSH-CAM leaves a force of 2.8 eV/Å, net of any in the perfect cell, on an atom, so that state might gain up to some tenths of an eV by relaxing.", "At a charge of +2 at least one starting structure didn't settle, or rearranged the whole cell, and is left out. Where Fe has a partly filled d or f shell, its levels are less sure, since its structures and spins are r²SCAN's, and a hybrid too can misplace such a shell.", "In the study in r²SCAN, the last electron at a charge of −1 is bound hardly more deeply, if at all, than one that traps itself in the perfect crystal, which gains 0.89 eV with its self-interaction avoided. So it may belong or pass to the host, and that charge may not be stable."]}, "run_times": {"this_property": ["Our DFT code, r²SCAN DFPT permittivity and Born charges with their ground state (24 atoms, 36 k-points, further k-points of its own for the field's response): 14 s on 16 vCPUs (AMD EPYC).", "Our DFT code, RPA@r²SCAN dielectric matrix at one q-point with its ground state (24 atoms, 2 k-points, 1,340 empty bands, 150 eV screening cutoff): 32 s on 16 vCPUs (AMD EPYC).", "Our DFT code, DD-RSH-CAM single point (24 atoms, 18 k-points): 49 s on 16 vCPUs (AMD EPYC).", "Our DFT code, DD-RSH-CAM's screened stand-in single point with band energies (24 atoms, 18 k-points, bands at 5 k-points): 88 s on 16 vCPUs (AMD EPYC).", "Our DFT code, r²SCAN single point (24 atoms, 36 k-points): 21 s on 4 vCPUs (Intel Xeon Platinum 8259CL).", "Our DFT code, HSE06 single point with band energies (24 atoms, 18 k-points, bands at 5 k-points): 87 s on 16 vCPUs (AMD EPYC).", "Our DFT code, r²SCAN single point with band energies (24 atoms, 75 k-points, bands at 4 k-points): 7 s on 16 vCPUs (AMD EPYC).", "Our DFT code, r²SCAN DFPT Γ-point phonons, permittivity and Born charges with their ground state (24 atoms, 36 k-points, further k-points of its own for the field's response): 3.5 min on 4 vCPUs (Intel Xeon Platinum 8375C).", "pydefect, finite-size charge corrections, 42 runs: 2 to 3 s each on 4 vCPUs, summing to 97 s.", "Its runs, timed or not, include those on the perfect crystal, and the semilocal search for the defect's structures."]}}